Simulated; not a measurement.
{"material": "amorphous SiO₂/largely crystalline HfO₂ with an oxide layer of 75% Tc and 25% Zr", "family": "dipole layers between amorphous silica and largely crystalline hafnia", "design": {"dopant": "Tc", "codopant": "Zr", "share": 25}, "added_cations_1e14_per_cm2": {"Tc": 5.44, "Zr": 1.81}, "method": "Learned potentials made this structure. NEP89 quenched the two films, and PET-MAD relaxed them, and then, with every mass set to 25 u, melted the middle of the stack at 5000 K, held it at 3200 K for 4.5 ps, cooled it to 1400 K in 9 ps and then to 100 K, and relaxed it. r²SCAN at 500 eV (PAW, Γ point, dipole correction) then relaxed it for up to 12 steps, towards 0.12 eV/Å. Atoms tagged 0 stayed where the potentials put them, and those tagged 2 moved as one body. The undoped stacks' and crystalline oxides' values were calculated beforehand in the DFT code, with the same PAW files. A threshold shift is the vacuum step of a blank, which is the same stack with a layer of HfO₂, less this stack's. In trials with Tc alone, no chain of bonds joined the silica to the hafnia in 8 of 11 cells. The shift of such a cell is that of two separate faces with the oxide between them, and not of a bonded gate stack.", "check_against_measurements": "This method missed its check: for six elements, differences between mean shifts were 0.32 V off, where 0.25 was allowed and predicting no change gives 0.44. That supports a large change's direction, and not its size. The other quantities are unchecked. No measured shift was compared for Tc. No measured shift was compared for Zr.", "limits": "There is no silicon channel, gate metal or fixed charge, and the layer was put at the interface by hand. The potentials have no explicit long-range electrostatics. PET-MAD's energies favour large dipoles more than r²SCAN's do, so it probably exaggerates differences between layers. The slab's free faces can set its gap. The melt's height is fixed by an assumed volume for each oxide, which the added thickness mostly repeats.", "note": "This is one small glass. Its step scatters from glass to glass by 0.6 to 1.2 V, depending on the layer, so only the mean of many is a prediction. A state's shares are as the DFT code divides it among the atoms, and another division would give other shares.", "zero_of_the_shifts": "The blank only adds HfO₂ to HfO₂, which should shift nothing, yet its vacuum step lies 0.26 ± 0.05 V from that of the stack with no layer, for an unknown cause. So the zero of these shifts is unsure by about that much, and those from the blank were mostly more negative than the measured ones. This layer's mean shift is negative from the blank and positive from the stack with no layer, so the calculation doesn't show which way it moves a threshold.", "r2SCAN": {"vacuum_step_hafnia_less_silica_eV": 0.837, "slab_gap_eV": 1.214, "highest_filled_state_shares": {"O": 0.94, "Si": 0.0, "Hf": 0.05, "Tc": 0.0, "Zr": 0.0}, "lowest_empty_state_shares": {"O": 0.47, "Si": 0.0, "Hf": 0.03, "Tc": 0.5, "Zr": 0.0}, "threshold_shift_V": -1.863, "largest_force_left_eV_per_angstrom": 0.417, "dopants": {"Tc": {"effective_coordination_number": 3.96, "oxygen_bond_angstrom": 1.715, "share_of_its_oxygens_on_Si": 0.0, "share_of_its_oxygens_on_Hf": 0.29}, "Zr": {"effective_coordination_number": 5.48, "oxygen_bond_angstrom": 2.072, "share_of_its_oxygens_on_Si": 0.0, "share_of_its_oxygens_on_Hf": 0.62}}, "Si_O_Si_bridges": 47, "oxygens_on_one_Si": 1, "O_O_bonds": 0}, "structure_from_the_learned_potentials": {"cell_angstrom": [10.5, 10.5, 32.0], "elements": "O Si O Si O O O O O O Si O Si O O O O Si O Si O O O Si O O Si O O O O Si Si Si O O Si O Si O O O O O O O Si Si Si O Si O Si Si O Si O O O O Si O Si Si O O O O O O Si O O Hf O O O O O O O Hf O O Hf O O Hf Hf Hf Hf O O O O O Hf O O O O O Hf O Hf Hf Hf O Hf O Hf Hf O O O Hf O Hf Hf O O O O Hf O O O O O O Hf O O Hf O O Hf O O Hf Hf O O O Tc O Tc O Tc Tc O O O Zr O O O O O O O O O O O O O O O Tc O O Tc O Zr O O", "tags": "100011000101101101011011100110011111000111001110001001111000010000000100112112122211122211122211212112212121122112112112212212222112221121122211111111111111111111111111111111111", "positions_angstrom": [[1.167, 2.893, 10.544], [8.499, 0.38, 6.625], [6.005, 5.307, 8.218], [9.253, 5.872, 7.16], [7.222, 2.222, 12.185], [6.997, 3.872, 10.145], [2.183, 1.842, 8.406], [8.112, 10.235, 8.068], [0.698, 2.908, 6.486], [6.139, 9.043, 9.522], [9.8, 2.844, 7.333], [9.749, 6.04, 10.686], [0.967, 1.661, 9.457], [5.594, 0.103, 7.599], [3.066, 3.647, 12.281], [9.034, 0.56, 11.308], [1.512, 9.627, 8.075], [6.346, 8.579, 11.056], [10.091, 1.973, 8.669], [8.979, 7.303, 9.994], [4.402, 3.974, 10.017], [7.318, 10.379, 5.613], [6.777, 1.026, 9.921], [4.254, 4.554, 11.523], [6.806, 9.89, 11.94], [7.854, 5.862, 6.328], [1.434, 7.113, 6.311], [0.196, 9.378, 12.492], [2.811, 8.234, 10.05], [1.994, 0.681, 6.046], [9.397, 4.352, 7.699], [0.752, 8.078, 13.315], [10.208, 9.966, 11.09], [1.576, 3.714, 11.788], [0.774, 8.363, 14.86], [4.924, 8.058, 11.662], [5.011, 2.874, 6.41], [5.503, 6.865, 6.11], [4.252, 7.87, 6.118], [7.553, 7.457, 10.849], [10.164, 6.827, 13.093], [0.891, 0.345, 10.37], [9.069, 6.907, 8.424], [4.816, 9.271, 5.402], [9.751, 8.721, 10.152], [3.501, 5.963, 11.375], [7.095, 3.8, 11.78], [2.5, 8.381, 8.466], [2.096, 2.129, 6.802], [8.59, 2.023, 6.603], [3.362, 7.592, 11.45], [5.71, 4.23, 5.829], [5.738, 3.947, 9.094], [9.698, 5.561, 12.226], [8.328, 4.687, 12.407], [7.44, 0.81, 11.399], [0.455, 4.49, 12.527], [1.685, 7.072, 7.931], [0.053, 6.23, 6.192], [9.991, 10.393, 6.319], [1.025, 9.971, 6.545], [5.656, 4.426, 12.305], [6.66, 10.376, 8.781], [6.28, 5.552, 6.617], [3.852, 8.416, 7.585], [5.303, 1.534, 5.528], [3.381, 3.003, 6.376], [5.571, 2.79, 7.955], [1.128, 8.597, 5.716], [7.65, 0.396, 15.301], [5.718, 0.02, 5.976], [2.946, 6.941, 5.625], [1.08, 5.292, 22.958], [8.042, 4.306, 20.656], [6.412, 9.145, 24.778], [5.077, 5.923, 15.405], [0.41, 6.001, 20.621], [6.409, 3.898, 24.779], [9.126, 7.783, 16.94], [8.162, 3.572, 26.59], [8.162, 8.824, 26.591], [4.66, 5.013, 25.073], [2.969, 5.04, 20.964], [4.455, 2.426, 22.284], [1.046, 3.985, 21.369], [9.91, 9.146, 24.775], [1.168, 1.13, 26.538], [8.16, 10.261, 25.065], [2.921, 6.554, 22.471], [4.827, 4.069, 21.25], [6.416, 6.684, 22.452], [9.914, 1.172, 24.584], [4.662, 1.13, 26.537], [2.908, 3.899, 24.78], [6.79, 2.987, 21.457], [2.76, 9.008, 16.679], [4.662, 10.26, 25.066], [4.71, 5.216, 22.943], [1.159, 3.57, 26.598], [8.332, 5.359, 22.467], [2.882, 7.713, 20.733], [6.411, 6.422, 24.588], [2.91, 7.676, 26.169], [7.963, 0.132, 22.874], [2.91, 2.423, 26.165], [0.892, 8.443, 16.878], [9.911, 2.426, 26.166], [2.784, 1.65, 17.676], [2.742, 1.216, 22.498], [1.156, 8.823, 26.592], [1.161, 5.011, 25.072], [9.989, 6.825, 22.468], [9.758, 3.415, 20.805], [2.913, 1.176, 24.578], [8.309, 1.181, 18.602], [4.672, 9.2, 21.081], [4.656, 3.57, 26.593], [6.26, 1.273, 22.462], [1.779, 6.572, 19.234], [9.914, 3.895, 24.779], [8.154, 1.133, 26.535], [1.278, 10.372, 22.872], [1.167, 6.383, 26.542], [1.159, 10.262, 25.064], [1.138, 8.482, 19.06], [2.915, 6.426, 24.585], [2.909, 9.151, 24.783], [9.91, 6.422, 24.588], [8.162, 6.382, 26.543], [2.981, 10.404, 20.91], [8.005, 9.281, 21.414], [6.409, 1.173, 24.579], [4.662, 8.82, 26.591], [6.412, 7.674, 26.17], [6.477, 8.053, 20.958], [1.926, 4.389, 18.514], [9.911, 7.678, 26.167], [10.377, 10.269, 17.321], [2.2, 2.407, 20.296], [6.409, 2.425, 26.163], [8.163, 5.012, 25.07], [4.661, 6.38, 26.547], [4.655, 10.47, 22.93], [6.218, 5.442, 20.812], [8.045, 7.564, 18.243], [0.276, 2.35, 18.318], [7.681, 3.709, 16.915], [2.422, 5.662, 15.198], [3.704, 5.507, 16.281], [5.98, 0.175, 15.392], [6.286, 0.057, 20.9], [4.493, 3.275, 19.285], [3.832, 3.871, 16.771], [1.305, 9.19, 21.134], [1.487, 2.696, 22.716], [1.007, 6.581, 17.423], [10.46, 0.303, 20.153], [7.589, 3.755, 18.698], [8.105, 7.835, 22.86], [4.61, 7.733, 22.599], [8.452, 6.232, 19.261], [4.606, 9.067, 19.104], [9.099, 2.991, 16.356], [5.607, 8.978, 15.203], [5.162, 1.079, 14.227], [6.433, 7.493, 17.65], [9.848, 8.48, 21.234], [5.322, 0.293, 17.025], [1.299, 7.788, 22.708], [2.854, 2.931, 18.74], [6.375, 2.868, 16.226], [3.676, 6.6, 17.734], [9.965, 0.898, 18.596], [2.245, 7.817, 12.604], [4.566, 8.745, 17.266], [8.223, 9.021, 19.146], [7.676, 5.326, 16.403]]}, "structure_after_r2SCAN": {"cell_angstrom": [10.5, 10.5, 32.0], "elements": "O Si O Si O O O O O O Si O Si O O O O Si O Si O O O Si O O Si O O O O Si Si Si O O Si O Si O O O O O O O Si Si Si O Si O Si Si O Si O O O O Si O Si Si O O O O O O Si O O Hf O O O O O O O Hf O O Hf O O Hf Hf Hf Hf O O O O O Hf O O O O O Hf O Hf Hf Hf O Hf O Hf Hf O O O Hf O Hf Hf O O O O Hf O O O O O O Hf O O Hf O O Hf O O Hf Hf O O O Tc O Tc O Tc Tc O O O Zr O O O O O O O O O O O O O O O Tc O O Tc O Zr O O", "tags": "100011000101101101011011100110011111000111001110001001111000010000000100112112122211122211122211212112212121122112112112212212222112221121122211111111111111111111111111111111111", "positions_angstrom": [[1.147, 2.895, 10.557], [8.499, 0.38, 6.625], [6.005, 5.307, 8.218], [9.253, 5.872, 7.16], [7.28, 2.247, 12.136], [7.017, 3.896, 10.117], [2.183, 1.842, 8.406], [8.112, 10.235, 8.068], [0.698, 2.908, 6.486], [6.151, 9.035, 9.505], [9.8, 2.844, 7.333], [9.799, 6.065, 10.702], [0.969, 1.671, 9.47], [5.594, 0.103, 7.599], [3.062, 3.66, 12.247], [9.062, 0.546, 11.263], [1.512, 9.627, 8.075], [6.373, 8.576, 11.041], [10.091, 1.973, 8.669], [9.017, 7.307, 10.0], [4.411, 3.908, 10.009], [7.318, 10.379, 5.613], [6.793, 1.034, 9.902], [4.257, 4.543, 11.502], [6.821, 9.904, 11.896], [7.854, 5.862, 6.328], [1.434, 7.113, 6.311], [0.243, 9.375, 12.488], [2.868, 8.268, 10.017], [1.994, 0.681, 6.046], [9.397, 4.352, 7.699], [0.848, 8.068, 13.269], [10.243, 9.957, 11.091], [1.56, 3.697, 11.815], [1.158, 8.34, 14.772], [4.959, 8.052, 11.642], [5.011, 2.874, 6.41], [5.503, 6.865, 6.11], [4.252, 7.87, 6.118], [7.589, 7.471, 10.831], [10.191, 6.864, 13.11], [0.915, 0.341, 10.359], [9.069, 6.907, 8.424], [4.816, 9.271, 5.402], [9.799, 8.719, 10.135], [3.57, 5.955, 11.196], [7.119, 3.823, 11.757], [2.5, 8.381, 8.466], [2.096, 2.129, 6.802], [8.59, 2.023, 6.603], [3.418, 7.561, 11.387], [5.71, 4.23, 5.829], [5.738, 3.947, 9.094], [9.714, 5.594, 12.253], [8.336, 4.728, 12.373], [7.479, 0.825, 11.378], [0.447, 4.496, 12.53], [1.685, 7.072, 7.931], [0.053, 6.23, 6.192], [9.991, 10.393, 6.319], [1.025, 9.971, 6.545], [5.665, 4.406, 12.26], [6.66, 10.376, 8.781], [6.28, 5.552, 6.617], [3.852, 8.416, 7.585], [5.303, 1.534, 5.528], [3.381, 3.003, 6.376], [5.571, 2.79, 7.955], [1.128, 8.597, 5.716], [8.095, 0.309, 14.269], [5.718, 0.02, 5.976], [2.946, 6.941, 5.625], [1.892, 4.857, 22.606], [8.875, 3.901, 20.308], [7.246, 8.711, 24.457], [6.454, 5.405, 14.715], [1.186, 5.582, 20.232], [7.243, 3.464, 24.458], [10.159, 7.396, 16.848], [8.996, 3.138, 26.269], [8.996, 8.39, 26.27], [5.494, 4.579, 24.752], [3.778, 4.637, 20.61], [5.296, 1.997, 21.894], [1.872, 3.56, 21.037], [10.744, 8.713, 24.454], [2.002, 0.696, 26.217], [8.994, 9.827, 24.744], [3.752, 6.134, 22.152], [5.653, 3.665, 20.904], [7.248, 6.261, 22.125], [10.748, 0.738, 24.262], [5.496, 0.696, 26.216], [3.742, 3.466, 24.459], [7.618, 2.578, 21.083], [3.606, 8.947, 16.45], [5.496, 9.826, 24.744], [5.535, 4.781, 22.6], [1.993, 3.136, 26.277], [9.166, 4.954, 22.102], [3.694, 7.29, 20.38], [7.245, 5.989, 24.267], [3.744, 7.242, 25.848], [8.802, -0.261, 22.559], [3.744, 1.989, 25.844], [1.802, 8.226, 16.684], [10.745, 1.992, 25.845], [3.732, 1.496, 17.153], [3.621, 0.768, 22.2], [1.99, 8.389, 26.271], [1.995, 4.577, 24.751], [10.796, 6.422, 22.166], [10.584, 2.997, 20.48], [3.747, 0.742, 24.256], [9.205, 0.972, 18.559], [5.522, 8.798, 20.766], [5.49, 3.136, 26.272], [7.104, 0.874, 22.138], [2.574, 6.2, 18.955], [10.748, 3.461, 24.458], [8.988, 0.699, 26.214], [2.132, 9.947, 22.567], [2.001, 5.949, 26.22], [1.993, 9.829, 24.743], [1.864, 8.095, 18.805], [3.749, 5.992, 24.264], [3.743, 8.717, 24.462], [10.744, 5.988, 24.267], [8.996, 5.948, 26.222], [3.82, 9.994, 20.589], [8.835, 8.874, 21.135], [7.243, 0.739, 24.258], [5.496, 8.386, 26.27], [7.246, 7.24, 25.849], [7.309, 7.644, 20.647], [2.909, 4.139, 18.05], [10.745, 7.244, 25.846], [11.17, 10.03, 17.152], [3.095, 2.06, 19.834], [7.243, 1.991, 25.842], [8.997, 4.578, 24.749], [5.495, 5.946, 26.226], [5.506, 10.053, 22.606], [7.042, 5.027, 20.482], [8.922, 7.34, 18.006], [1.182, 2.1, 18.047], [8.71, 3.429, 16.479], [3.787, 5.721, 14.211], [4.922, 5.324, 15.423], [6.535, -0.02, 14.852], [7.119, -0.347, 20.59], [5.413, 3.015, 18.825], [4.651, 3.748, 16.004], [2.128, 8.802, 20.854], [2.37, 2.251, 22.313], [2.211, 6.356, 16.999], [11.45, 0.019, 19.922], [8.6, 3.548, 18.255], [8.927, 7.416, 22.564], [5.425, 7.312, 22.26], [9.154, 5.988, 19.036], [5.458, 8.666, 18.773], [9.991, 2.45, 15.955], [6.118, 8.792, 14.659], [5.401, 0.968, 14.087], [7.415, 7.368, 17.177], [10.673, 8.091, 20.948], [6.39, 0.006, 16.605], [2.132, 7.349, 22.38], [3.768, 2.666, 18.341], [7.284, 2.779, 15.832], [4.924, 6.444, 16.807], [10.853, 0.674, 18.426], [2.254, 7.747, 12.464], [5.431, 8.522, 16.916], [9.079, 8.801, 18.908], [8.96, 4.997, 15.873]]}, "run_times": ["melt and quench of 2 cells with the learned potential PET-MAD, 64 runs (177 atoms): 2,389 to 5,946 s each on 4 vCPUs (AMD EPYC, Intel Xeon).", "r²SCAN relaxation, 128 runs (177 atoms): 175 to 1,146 s each on 16 vCPUs (AMD EPYC, Intel Xeon).", "HSE06 single point, 2 runs (177 atoms): 829 to 1,433 s each on 16 vCPUs (AMD EPYC, Intel Xeon)."]}